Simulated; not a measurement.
{"conductor": "Al (fcc)", "boundary": "Σ57 (871)[-111] symmetric tilt boundary", "disorientation_deg": 13.2, "series": ["The resistance of grain boundaries in Al (fcc): symmetric tilt about [-111]", "The resistance of the Σ57 (871)[-111] symmetric tilt boundary in cubic conductors"], "method": "Landauer transmission at zero bias between two semi-infinite perfect crystals, from plane-wave PAW DFT in our DFT code, in r²SCAN, PBEsol and LAK (the meta-GGA of Lebeda, Aschebrock and Kümmel), all on one structure. The junction's potential comes from a slab of 300 atoms, with about 15 Å or more of each crystal, k-points that span 38 Å or more, a Gaussian smearing of 0.1 eV and no search for lower electronic states. Each crystal's potential comes from a bulk run of its own. The plane waves fade out smoothly around 300 eV in r²SCAN, 300 eV in PBEsol and 570 eV in LAK. The conductance per area, G, is averaged over the electrons' energies at 300 K, with the atoms at rest, and is summed over 758 inequivalent k-points in r²SCAN, which the program refined. With G₁ and G₂ the perfect crystals' ballistic conductances, the specific resistance is 1/G − (1/G₁ + 1/G₂)/2, a formula that takes the arriving electrons' directions to be randomised. 1 fΩ m² is 10⁻¹⁵ Ω m². In r²SCAN, PBEsol and LAK we left out the program's second self-consistent run, at 300 K and on refined k-points.", "structure_found_by": "The clean boundary is flat, ordered and at 0 K. 11,418 trials on interatomic potentials, ranked by the learned potential PET-MAD, proposed its forms. r²SCAN relaxed the best in a periodic bicrystal, whose boundaries are about 14 Å apart, and this is the lowest that ended soundly, or the simplest that ties with it. It was then set between two perfect crystals at r²SCAN's lattice, which were held at the offset of that bicrystal's grains, and r²SCAN relaxed the 26 Å between them again, in a slab with about 7 Å or more of each.", "tests": "On 15 ordered grain boundaries in 11 conductors, 25 Å of each crystal in the slab changed the resistance by at most 0.5%. Relaxing a region about 10 Å thicker around each of those boundaries changed its resistance by at most 2%. As a second code, SIESTA with TBtrans repeated 200 of our smaller ordered boundaries in PBEsol, on the same structures and by the same formula. Of those, 95 had a guest, and 183 were drawn at random. It gave no result on 2 more. Our DFT code's whole resistance differed from SIESTA's by a median 1.3%, and by at most 20%.", "lab_check": "This method missed its lab check. As a share of what measured polycrystals show for each boundary crossed, which is itself uncertain by up to twofold, the median resistance of clean coincidence boundaries was about 90% in Al, 20% in Cu and 20% in Ni. Against less certain measurements it was about 50% in Au and 80% in Mo. Aluminium's coherent twin resisted 9 times as much as in its one measurement, in each of two programs. Earlier studies by this method missed too, as real boundaries in bulk metals resisted more than the calculated ones.", "doubts": ["Some of these results are doubtful; see the notes after them."], "results": {"r²SCAN": {"specific_resistance_fOhm_m2": 0.238, "conductance_per_fOhm_m2": 1.033, "perfect_crystal's_ballistic_conductance_per_fOhm_m2": 1.37, "percent_of_channels_reflected": 24.6, "program's_estimate_of_the_k_sum's_error_in_the_conductance_percent": 0.5}, "PBEsol": {"specific_resistance_fOhm_m2": 0.219, "conductance_per_fOhm_m2": 1.102, "perfect_crystal's_ballistic_conductance_per_fOhm_m2": 1.45, "percent_of_channels_reflected": 24.1, "program's_estimate_of_the_k_sum's_error_in_the_conductance_percent": 0.5}, "LAK": {"specific_resistance_fOhm_m2": 0.24, "conductance_per_fOhm_m2": 1.015, "perfect_crystal's_ballistic_conductance_per_fOhm_m2": 1.34, "percent_of_channels_reflected": 24.3, "program's_estimate_of_the_k_sum's_error_in_the_conductance_percent": 0.5}}, "range_across_methods_as_percent_of_their_mean": 8.9, "resistivity_that_one_such_boundary_across_a_line_every_10_nm_would_add_uOhm_cm": {"r²SCAN": 2.38, "PBEsol": 2.19, "LAK": 2.4}, "copper_calculated_likewise": {"boundary": "Σ57 (871)[-111] symmetric tilt boundary", "specific_resistance_fOhm_m2": {"r²SCAN": 0.0641, "PBEsol": 0.0639, "LAK": 0.0653}, "this_boundary's_over_that": {"r²SCAN": 3.7, "PBEsol": 3.4, "LAK": 3.7}}, "the_boundary": {"about": "In r²SCAN, for the clean boundary in the periodic bicrystal. A bond joins atoms within 3.41 Å. An atom is disturbed if its neighbours lie, as a root mean square, over a tenth of the shortest bond from their places in either grain. The grains are distorted even in their middles, so the bicrystal's two boundaries interact. ", "lattice_constants_A": [3.995, 3.995, 3.995], "energy_J_m2": 0.471, "excess_volume_A3_per_A2": 0.26, "repeat's_area_A2": 85.2, "the_boundary's_plane_is": "a mirror", "disturbed_atoms_per_nm2": 18.8, "net_bonds_missing_per_nm2": 5.9, "shortest_distances_A": {"bicrystal": {"Al–Al": 2.59}, "bulk": {"Al–Al": 2.82}}}, "its_electrons": {"method": "r²SCAN", "percent_reflected_at_0.15_eV_below_the_Fermi_level_at_it_and_0.15_eV_above": [22, 25, 26]}, "structure": {"repeat_in_the_plane_A": [[6.9189, 0.0, 0.0], [0.0, 12.3124, 0.0]], "lower_crystal": {"fills_the_heights_below_A": 1.067, "vectors_A": [[-6.9189, 0.0, 0.0], [0.0, -12.3124, 0.0], [-2.3063, 1.62, 0.1871]], "atoms_A": [["Al", 0.0, 6.156, 7.147]]}, "atoms_between_A": [["Al", 4.612, 3.556, 1.172], ["Al", 2.304, 5.176, 1.361], ["Al", -0.001, 6.794, 1.55], ["Al", 4.609, 8.415, 1.734], ["Al", 2.308, 10.037, 1.919], ["Al", 0.005, 11.663, 2.103], ["Al", 4.62, 0.969, 2.302], ["Al", 2.31, 2.586, 2.492], ["Al", -0.001, 4.201, 2.677], ["Al", 4.611, 5.814, 2.858], ["Al", 2.307, 7.437, 3.038], ["Al", -0.001, 9.063, 3.214], ["Al", 4.617, 10.689, 3.397], ["Al", 2.315, 0.0, 3.591], ["Al", 0.008, 1.62, 3.798], ["Al", 4.617, 3.234, 3.991], ["Al", 2.307, 4.844, 4.171], ["Al", -0.002, 6.461, 4.347], ["Al", 4.61, 8.083, 4.52], ["Al", 2.308, 9.712, 4.689], ["Al", 0.008, 11.343, 4.883], ["Al", 4.627, 0.651, 5.11], ["Al", 2.315, 2.265, 5.305], ["Al", 0.002, 3.873, 5.496], ["Al", 4.609, 5.484, 5.67], ["Al", 2.302, 7.103, 5.832], ["Al", -0.005, 8.733, 5.996], ["Al", 4.612, 10.368, 6.174], ["Al", 2.321, 11.999, 6.374], ["Al", 0.013, 1.3, 6.628], ["Al", 4.618, 2.901, 6.825], ["Al", 2.305, 4.511, 6.997], ["Al", -0.007, 6.123, 7.16], ["Al", 4.603, 7.75, 7.313], ["Al", 2.295, 9.383, 7.459], ["Al", 6.921, 11.028, 7.649], ["Al", 4.643, 0.346, 7.957], ["Al", 2.322, 1.954, 8.156], ["Al", 0.004, 3.545, 8.346], ["Al", 4.605, 5.145, 8.504], ["Al", 2.294, 6.76, 8.637], ["Al", 6.9, 8.399, 8.772], ["Al", 4.594, 10.049, 8.923], ["Al", 2.322, 11.695, 9.11], ["Al", 0.036, 1.008, 9.516], ["Al", 4.631, 2.596, 9.706], ["Al", 2.307, 4.189, 9.869], ["Al", 6.906, 5.789, 9.997], ["Al", 4.597, 7.417, 10.107], ["Al", 2.281, 9.049, 10.197], ["Al", 6.892, 10.712, 10.354], ["Al", 4.685, 0.074, 10.87], ["Al", 2.355, 1.679, 11.07], ["Al", 0.007, 3.251, 11.257], ["Al", 4.603, 4.834, 11.386], ["Al", 2.291, 6.456, 11.459], ["Al", 6.899, 8.093, 11.531], ["Al", 4.571, 9.741, 11.623], ["Al", 2.276, 11.368, 11.733], ["Al", 0.125, 0.791, 12.532], ["Al", 4.638, 2.303, 12.688], ["Al", 2.303, 3.921, 12.803], ["Al", 6.913, 5.537, 12.863], ["Al", 4.599, 7.172, 12.897], ["Al", 2.277, 8.806, 12.927], ["Al", 6.839, 10.46, 12.991], ["Al", 2.3, 6.32, 14.294], ["Al", 6.903, 7.954, 14.294], ["Al", 4.61, 4.669, 14.294], ["Al", -0.006, 3.037, 14.294], ["Al", 4.563, 9.598, 14.294], ["Al", 4.93, -0.003, 14.294], ["Al", 2.288, 11.209, 14.294], ["Al", 2.394, 1.553, 14.294], ["Al", 6.839, 10.46, 15.596], ["Al", 2.277, 8.806, 15.661], ["Al", 4.599, 7.172, 15.691], ["Al", 6.913, 5.537, 15.725], ["Al", 2.303, 3.921, 15.785], ["Al", 4.638, 2.303, 15.9], ["Al", 0.125, 0.791, 16.056], ["Al", 2.276, 11.368, 16.855], ["Al", 4.571, 9.741, 16.965], ["Al", 6.899, 8.093, 17.056], ["Al", 2.291, 6.456, 17.129], ["Al", 4.603, 4.834, 17.202], ["Al", 0.007, 3.251, 17.331], ["Al", 2.355, 1.679, 17.517], ["Al", 4.685, 0.074, 17.717], ["Al", 6.892, 10.712, 18.234], ["Al", 2.281, 9.049, 18.39], ["Al", 4.597, 7.417, 18.481], ["Al", 6.906, 5.789, 18.59], ["Al", 2.307, 4.189, 18.718], ["Al", 4.631, 2.596, 18.882], ["Al", 0.036, 1.008, 19.072], ["Al", 2.322, 11.695, 19.478], ["Al", 4.594, 10.049, 19.664], ["Al", 6.9, 8.399, 19.815], ["Al", 2.294, 6.76, 19.95], ["Al", 4.605, 5.145, 20.083], ["Al", 0.004, 3.545, 20.242], ["Al", 2.322, 1.954, 20.432], ["Al", 4.643, 0.346, 20.631], ["Al", 6.921, 11.028, 20.938], ["Al", 2.295, 9.383, 21.128], ["Al", 4.603, 7.75, 21.275], ["Al", -0.007, 6.123, 21.427], ["Al", 2.305, 4.511, 21.59], ["Al", 4.618, 2.901, 21.763], ["Al", 0.013, 1.3, 21.959], ["Al", 2.321, 11.999, 22.214], ["Al", 4.612, 10.368, 22.414], ["Al", -0.005, 8.733, 22.592], ["Al", 2.302, 7.103, 22.756], ["Al", 4.609, 5.484, 22.918], ["Al", 0.002, 3.873, 23.091], ["Al", 2.315, 2.265, 23.282], ["Al", 4.627, 0.651, 23.477], ["Al", 0.008, 11.343, 23.704], ["Al", 2.308, 9.712, 23.899], ["Al", 4.61, 8.083, 24.067], ["Al", -0.002, 6.461, 24.241], ["Al", 2.307, 4.844, 24.416], ["Al", 4.617, 3.234, 24.597], ["Al", 0.008, 1.62, 24.789], ["Al", 2.315, 0.0, 24.996], ["Al", 4.617, 10.689, 25.19], ["Al", -0.001, 9.063, 25.373], ["Al", 2.307, 7.437, 25.55], ["Al", 4.611, 5.814, 25.73], ["Al", -0.001, 4.201, 25.91], ["Al", 2.31, 2.586, 26.095], ["Al", 4.62, 0.969, 26.285], ["Al", 0.005, 11.663, 26.485], ["Al", 2.308, 10.037, 26.669], ["Al", 4.609, 8.415, 26.854], ["Al", -0.001, 6.794, 27.037], ["Al", 2.304, 5.176, 27.227], ["Al", 4.612, 3.556, 27.415]], "upper_crystal": {"fills_the_heights_above_A": 27.52, "vectors_A": [[6.9189, 0.0, 0.0], [0.0, 12.3124, 0.0], [2.3063, -1.62, 0.1871]], "atoms_A": [["Al", 0.0, 6.156, 21.441]]}}, "notes_on_the_results": {"doubts": ["The bicrystal in which it was searched was distorted even in its grains' middles, so thicker grains may have another form."]}, "run_times": ["r²SCAN relaxation between two leads, in our DFT code (214 atoms): 14 s on one H100.", "r²SCAN transmission in our DFT code (300 atoms): 209 s on one H100.", "PBEsol transmission in our DFT code (300 atoms): 197 s on one H100.", "LAK transmission in our DFT code (300 atoms): 377 s on one H100."]}